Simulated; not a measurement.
{"capacitor": "A film of wurtzite Al₀.₆₇Sc₀.₃₃N (0001), 8 cation planes thick, at the polar bulk's lattice, between Al(111) electrodes, with 1 N added for each outermost cation at the top face", "model": "It's a periodic stack at 0 K, which starts as one domain with abrupt, coherent interfaces, though the search may move their outermost anions. One slab of the electrode joins the film's top to the next image's bottom, which shorts the capacitor. The cell's area is 27.6 Å², each plane has 3 of the film's cations, and the electrodes are strained onto it. The alloy is one ordered arrangement, with the same composition in every layer, and its rarer cations in zigzag chains of neighbours across the film, so its gap can differ from a random alloy's. Unless a change is named, the film starts stoichiometric, in whole bilayers. Polarisation is counted from the flat, layered form's, so it points to the metal-polar face.", "method": "Plane-wave PAW DFT in VASP 6.6.1 at 520 eV, with 6 irreducible k-points, Gaussian smearing of 0.15 eV and no spin. For each face the learned potential PET-MAD proposed structures, from a basin-hopping search of the registry and the outermost atoms' places, at one orientation of the electrode. Where it found several low ones, they were ranked by three DFT steps each, in a film of 6 cation planes whose middle was held as in the bulk. The whole stack's atoms and its third cell vector were then relaxed in r²SCAN+rVV10, with PET-MAD proposing the steps. Every other method is a single point on that structure. A barrier is the distance from the Fermi level to the film's band edge, extrapolated to its outermost cations along the straight line of the electrostatic potential at its middle's atoms, whose slope is the field. In a polar (001) fluorite that line is fitted with a tail from each face, which falls to 31% a plane, so its field is the one that the middle would have without the faces' distortions. r²SCAN+rVV10's edges are those of a crystal that repeats the film's middle, on a Γ-centred mesh and without spin–orbit coupling. Each other method's edges are those, moved by its difference from r²SCAN+rVV10 in the bulk. r²SCAN+rVV10, PBEsol, LDA and RPBE, whose gaps are too small, are each self-consistent in the whole stack, as is TASK, whose gap is wider. The values with HSE06's edges keep r²SCAN+rVV10's potential and Fermi level in the stack. The polarisation is the Berry phase of the crystal that repeats the middle, and the displacement field adds the electrons' response to the film's field, by PBEsol's optical permittivity. A layer's offset is null where it lacks a fifth or more of the bulk's anions. A contact is a pair within 1.2 times the sum of its covalent radii, and isn't a bond where anions lie between two metals.", "known_errors": "These ideal interfaces miss our marks against measured ones, which are rough, oxidised and full of defects. Our 52 barriers with HSE06's edges are a mean of 0.6 eV (28%) off, counting three that we couldn't calculate as wholly wrong, and their changes between electrodes 0.47 eV (94%), with 71% of signs right. In GaN the Fermi level always came out too near the valence band, by up to 1.2 eV. In our own tests, HSE06 in the whole stack differed from its edges alone by a mean of 0.15 eV, and by up to 0.7 (25%). An electrode twice as thick moved two stacks' barriers by up to 0.07 eV (3%), and Quantum ESPRESSO matched VASP's PBEsol barriers to a mean of 0.01 eV (under 1%). The barriers' changes on switching also miss our mark. Eight are a mean of 0.7 eV (130%) from measured ones, which is worse than guessing no change. SrRuO₃'s screening length on BaTiO₃ is 2.1 and 3.4 times two measured ones. An electrode twice as thick moved two stacks' changes by 0.05 eV (14 and 10%). The four built-in voltages that we checked against measurements were a mean of 1.3 V (about 190%) off, and two had the wrong sign. These energies have no measured values to be checked against. Faces of nearly the same energy can have very different barriers, and the search can miss a lower one. Between HfO₂, Hf₀.₅Zr₀.₅O₂ and ZrO₂ on one electrode, beyond the usual shift between those films, 30% of the barriers differed by over 0.25 eV (14% of their mean), and the worst by 2.5 eV, which can reverse the change on switching. So such a difference may come from the face that was found, and not from the film or electrode.", "numerical_checks": {"polarised_upwards": "The relaxation took 5 DFT points, and left a largest force of 0.018 eV/Å. A single point with spin ended with no moment over 0.05 µB. A finer k-mesh moves PBEsol's barriers by up to 0.025 eV (0.9% of its gap), and the voltage across the film from -0.623 to -0.641 V (by 3%).", "polarised_downwards": "The relaxation took 6 DFT points, and left a largest force of 0.020 eV/Å. A single point with spin ended with no moment over 0.05 µB. A finer k-mesh moves PBEsol's barriers by up to 0.050 eV (1.8% of its gap), and the voltage across the film from 0.443 to 0.416 V (by 6%)."}, "doubts": ["Some of these results are doubtful; see the notes after them."], "the_film's_bulk": {"lattice": "stress-free", "atoms_in_its_cell": 12, "that_cell's_r²SCAN+rVV10_edges_A": [5.636, 5.657, 4.96], "angles_deg": [90.0, 90.0, 119.9], "gaps_eV": {"r²SCAN+rVV10": 3.28, "PBEsol": 2.8, "LDA": 2.75, "RPBE": 2.94, "TASK": 3.93, "HSE06": 4.2}, "the_polar_phase's_r²SCAN+rVV10_polarisation_across_the_film_uC_per_cm2": 106.3, "its_PBEsol_optical_permittivity": 5.7}, "the_electrodes": {"crystal": "fcc Al", "face": "Al(111)", "r²SCAN+rVV10_bulk_a_b_c_A": [3.984, 3.984, 3.984], "principal_strains_to_fit_the_film_percent": [0.5, 0.0], "atomic_planes": 5, "atoms_in_its_first_plane": {"Al": 4}}, "on_switching": {"about": "Each polarity has its own lowest interfaces, so these include any change in their bonding or registry, which a real electrode may not follow. The effective screening length is ε₀ times the barrier's change over the displacement field's, and is negative where that bonding outweighs the imperfect screening.", "the_bottom_electrode": {"electron_barrier_with_the_polarisation_pointing_away_less_towards_it_eV": {"r²SCAN+rVV10": -0.31, "PBEsol": -0.24, "LDA": -0.22, "RPBE": -0.27, "TASK": -0.4, "the_methods_agree_in_sign": "yes", "PBEsol_on_a_finer_k-mesh": -0.27}, "r²SCAN+rVV10_effective_screening_length_A": -0.014}, "the_top_electrode": {"electron_barrier_with_the_polarisation_pointing_away_less_towards_it_eV": {"r²SCAN+rVV10": 1.48, "PBEsol": 1.31, "LDA": 1.27, "RPBE": 1.38, "TASK": 1.7, "the_methods_agree_in_sign": "yes", "PBEsol_on_a_finer_k-mesh": 1.32}, "r²SCAN+rVV10_effective_screening_length_A": 0.065}, "built-in_voltage_as_the_top's_electron_barrier_less_the_bottom's_interpolated_to_no_displacement_field_V": {"r²SCAN+rVV10": -0.09, "PBEsol": -0.09, "LDA": -0.09, "RPBE": -0.08, "TASK": -0.05, "the_methods_agree_in_sign": "yes"}, "mean_of_the_two_electron_barriers_upwards_less_downwards_eV": {"r²SCAN+rVV10": -0.9, "PBEsol": -0.78, "LDA": -0.75, "RPBE": -0.83, "TASK": -1.05, "the_methods_agree_in_sign": "yes"}, "energy_polarised_upwards_less_downwards_J_per_m2": {"r²SCAN+rVV10": 0.84, "PBEsol": 0.75, "LDA": 0.69, "RPBE": 0.78, "the_methods_agree_in_sign": "yes", "PBEsol_on_a_finer_k-mesh": 0.79}, "r²SCAN+rVV10_voltage_on_the_top_electrode_that_would_make_both_equally_stable_to_first_order_V": -0.42}, "what_the_change_does": {"about": "These are against the same capacitor with no change. The changed face was searched afresh, so they include any change in its reconstruction or registry, which can outweigh a small change's own effect. The N comes from N₂ at 0 K, with no zero-point energy or correction of the molecule's binding.", "without_the_change": "It stays polar, with 101% of the bulk's polarisation across its middle.", "polarised_upwards": {"outcome": "It stays polar, with 96% of the bulk's polarisation across its middle.", "shift_of_the_top's_electron_barrier_eV": {"r²SCAN+rVV10": -1.1, "PBEsol": -0.98, "LDA": -0.96, "RPBE": -1.02, "TASK": -1.17, "the_methods_agree_in_sign": "yes"}, "energy_of_the_change_eV_for_each_atom_added": {"r²SCAN+rVV10": -2.53, "PBEsol": -2.14, "LDA": -2.62, "RPBE": -1.73, "the_methods_agree_in_sign": "yes", "PBEsol_on_a_finer_k-mesh": -2.09}}, "polarised_downwards": {"outcome": "It stays polar, with 97% of the bulk's polarisation across its middle.", "shift_of_the_top's_electron_barrier_eV": {"the_methods_agree_in_sign": "yes"}, "energy_of_the_change_eV_for_each_atom_added": {"r²SCAN+rVV10": -3.02, "PBEsol": -2.57, "LDA": -3.01, "RPBE": -2.18, "the_methods_agree_in_sign": "yes", "PBEsol_on_a_finer_k-mesh": -2.55}}}, "polarised_upwards": {"outcome": "It stays polar, with 96% of the bulk's polarisation across its middle.", "between_the_outermost_cation_planes_A": 17.3, "barriers_at_the_bottom_and_top_eV": {"HSE06's edges on r²SCAN+rVV10's line-up": {"for_electrons": [1.05, 0.38], "for_holes": [3.03, 3.7]}, "r²SCAN+rVV10": {"for_electrons": [0.71, 0.04], "for_holes": [2.45, 3.13]}, "PBEsol": {"for_electrons": [0.51, -0.11], "for_holes": [2.17, 2.79]}, "LDA": {"for_electrons": [0.47, -0.15], "for_holes": [2.16, 2.78]}, "RPBE": {"for_electrons": [0.61, -0.03], "for_holes": [2.21, 2.85]}, "TASK": {"for_electrons": [1.01, 0.32], "for_holes": [2.79, 3.49]}, "PBEsol_on_a_finer_k-mesh": {"for_electrons": [0.54, -0.11], "for_holes": [2.14, 2.78]}}, "upward_field_in_the_film_MV_per_cm": {"r²SCAN+rVV10": -3.9, "PBEsol": -3.6, "LDA": -3.6, "RPBE": -3.7, "TASK": -4.0}, "r²SCAN+rVV10_in_the_middle": {"upward_polarisation_of_its_structure_at_no_field_uC_per_cm2": 102.3, "upward_displacement_field_uC_per_cm2": 100.3, "strain_across_the_film_percent": -0.5}, "r²SCAN+rVV10_cation_planes_from_the_bottom": {"height_A": [0.0, 2.48, 4.96, 7.43, 9.89, 12.36, 14.84, 17.3], "cations'_offset_above_their_layer's_anions_A": [0.46, 0.48, 0.49, 0.48, 0.48, 0.48, 0.48, 0.47], "that_offset_in_the_bulk_A": [0.5, 0.5, 0.5, 0.5, 0.5, 0.5, 0.5, 0.5], "states_at_the_Fermi_level_per_eV_and_cation": [0.021, 0.0031, 0.00045, 0.00013, 8.2e-05, 0.00019, 0.0011, 0.005], "cations'_mean_Bader_charge_e": [2.22, 2.23, 2.22, 2.23, 2.23, 2.23, 2.23, 2.22]}, "r²SCAN+rVV10_interfaces": {"bottom": {"outermost_cations_to_the_electrode's_first_plane_A": 2.57, "that_plane's_buckling_A": 0.88, "outermost_non-metals'_heights_beyond_those_cations_A": {"N": [0.31, 0.54, 0.54]}, "contacts_from_the_film_to_the_electrode": [{"pair": "N–Al", "per_nm2": 10.9, "shortest_and_mean_A": [1.93, 1.96]}, {"pair": "Sc–Al", "per_nm2": 14.5, "shortest_and_mean_A": [2.94, 3.23]}], "Bader_charge_of_the_electrode's_nearer_half_e_per_nm2": 5.65, "outermost_non-metals'_mean_Bader_charges_e": {"N": -2.29}, "search": "PET-MAD relaxed 192 structures, and DFT tried 4. In J/m² over the chosen one they had 0.00, 0.16, 0.41, 0.45 in r²SCAN+rVV10, roughly, and 0.00, 0.07, 0.30, 0.31 on PET-MAD."}, "top": {"outermost_cations_to_the_electrode's_first_plane_A": 3.05, "that_plane's_buckling_A": 3.05, "outermost_non-metals'_heights_beyond_those_cations_A": {"N": [-0.56, -0.54, -0.31, 1.96, 1.97, 1.99]}, "contacts_from_the_film_to_the_electrode": [{"pair": "N–Al", "per_nm2": 36.2, "shortest_and_mean_A": [1.89, 1.99]}, {"pair": "Al–Al", "per_nm2": 7.2, "shortest_and_mean_A": [2.72, 2.72]}, {"pair": "Sc–Al", "per_nm2": 10.9, "shortest_and_mean_A": [2.9, 3.16]}], "Bader_charge_of_the_electrode's_nearer_half_e_per_nm2": 20.96, "outermost_non-metals'_mean_Bader_charges_e": {"N": -2.3}, "search": "PET-MAD relaxed 192 structures, and DFT tried 4. In J/m² over the chosen one they had 0.39, 0.00, 0.12, 0.04 in r²SCAN+rVV10, roughly, and -0.04, 0.00, 0.13, 0.13 on PET-MAD."}}, "r²SCAN+rVV10_structure": {"formula": "N27Sc8Al36", "cell_A": [[5.636, 0.0, 0.0], [-2.818, 4.905, 0.0], [-1.772, -1.157, 33.916]], "atoms_x_y_z_A": "Al 1.44 0.81 -5.21; Al 2.71 3.19 -5.16; Al 4.15 0.84 -5.07; Al -0.08 3.26 -4.74; Al -2.76 4.82 -3.16; Al 1.59 2.60 -2.44; Al 4.32 2.08 -2.43; Al -0.32 4.86 -2.28; N 4.59 1.78 -0.54; N 1.76 2.97 -0.54; N -0.68 4.82 -0.31; Sc 2.78 4.82 -0.22; Al 2.85 1.61 0.11; Al 0.04 3.14 0.12; N 2.92 1.71 1.97; N 0.10 3.04 1.98; N 2.68 4.82 2.05; Sc -0.88 4.82 2.40; Al 4.71 1.58 2.52; Al 1.89 3.16 2.52; N 4.64 1.68 4.41; N 1.82 3.06 4.41; N -0.78 4.82 4.61; Sc 2.78 4.82 4.93; Al 0.04 3.14 4.98; Al 2.85 1.60 4.98; N 0.12 3.04 6.87; N 2.93 1.70 6.87; N 2.70 4.82 7.11; Sc -0.84 4.82 7.35; Al 4.71 1.61 7.47; Al 1.89 3.13 7.47; N 4.63 1.71 9.35; N 1.81 3.03 9.35; N -0.76 4.82 9.54; Sc 2.78 4.82 9.81; Al 0.04 3.14 9.93; Al 2.85 1.60 9.94; N 0.11 3.04 11.82; N 2.93 1.70 11.82; N 2.70 4.82 12.00; Sc -0.85 4.82 12.30; Al 4.71 1.60 12.39; Al 1.89 3.15 12.39; N 4.64 1.70 14.28; N 1.81 3.05 14.28; N -0.77 4.82 14.51; Sc 2.76 4.82 14.78; Al 2.86 1.61 14.86; Al 0.04 3.13 14.87; N 2.95 1.73 16.74; N 0.13 3.01 16.76; N 2.68 4.82 16.99; Sc -0.82 4.83 17.17; Al 4.69 1.61 17.36; Al 1.89 3.12 17.37; N 4.69 1.57 19.26; N -0.92 4.85 19.27; Al 2.82 4.83 19.27; N 1.89 3.17 19.29; Al 0.00 3.20 19.83; Al 2.83 1.55 19.97; Al -0.36 3.13 22.33; Al 2.96 1.41 22.69; Al -2.07 3.79 24.19; Al -0.35 1.35 24.21; Al 0.87 4.08 24.38; Al 1.06 0.53 26.35; Al 2.36 2.96 26.50; Al -0.48 2.97 26.53; Al 3.79 0.62 26.64"}}, "polarised_downwards": {"outcome": "It stays polar, with 97% of the bulk's polarisation across its middle.", "between_the_outermost_cation_planes_A": 17.35, "barriers_at_the_bottom_and_top_eV": {"HSE06's edges on r²SCAN+rVV10's line-up": {"for_electrons": [1.36, 1.86], "for_holes": [2.69, 2.2]}, "r²SCAN+rVV10": {"for_electrons": [1.02, 1.52], "for_holes": [2.12, 1.62]}, "PBEsol": {"for_electrons": [0.75, 1.2], "for_holes": [1.9, 1.46]}, "LDA": {"for_electrons": [0.69, 1.12], "for_holes": [1.92, 1.48]}, "RPBE": {"for_electrons": [0.88, 1.35], "for_holes": [1.92, 1.45]}, "TASK": {"for_electrons": [1.42, 2.02], "for_holes": [2.36, 1.76]}, "PBEsol_on_a_finer_k-mesh": {"for_electrons": [0.8, 1.22], "for_holes": [1.85, 1.43]}}, "upward_field_in_the_film_MV_per_cm": {"r²SCAN+rVV10": 2.9, "PBEsol": 2.6, "LDA": 2.5, "RPBE": 2.7, "TASK": 3.5}, "r²SCAN+rVV10_in_the_middle": {"upward_polarisation_of_its_structure_at_no_field_uC_per_cm2": -102.7, "upward_displacement_field_uC_per_cm2": -101.3, "strain_across_the_film_percent": -0.3}, "r²SCAN+rVV10_cation_planes_from_the_bottom": {"height_A": [0.0, 2.5, 4.96, 7.43, 9.91, 12.38, 14.85, 17.35], "cations'_offset_above_their_layer's_anions_A": [-0.52, -0.48, -0.48, -0.49, -0.48, -0.48, -0.49, -0.48], "that_offset_in_the_bulk_A": [-0.5, -0.5, -0.5, -0.5, -0.5, -0.5, -0.5, -0.5], "states_at_the_Fermi_level_per_eV_and_cation": [0.046, 0.0077, 0.00064, 0.00012, 1.7e-05, 2.9e-05, 0.00012, 0.0015], "cations'_mean_Bader_charge_e": [2.06, 2.23, 2.23, 2.23, 2.23, 2.23, 2.23, 2.24]}, "r²SCAN+rVV10_interfaces": {"bottom": {"outermost_cations_to_the_electrode's_first_plane_A": 2.71, "that_plane's_buckling_A": 0.07, "outermost_non-metals'_heights_beyond_those_cations_A": {"N": [-0.53, -0.53, -0.5]}, "contacts_from_the_film_to_the_electrode": [{"pair": "Al–Al", "per_nm2": 3.6, "shortest_and_mean_A": [2.77, 2.77]}, {"pair": "Sc–Al", "per_nm2": 10.9, "shortest_and_mean_A": [3.14, 3.15]}], "Bader_charge_of_the_electrode's_nearer_half_e_per_nm2": -2.78, "outermost_non-metals'_mean_Bader_charges_e": {"N": -2.24}, "search": "PET-MAD relaxed 192 structures, and DFT tried 2. In J/m² over the chosen one they had 0.01, 0.00 in r²SCAN+rVV10, roughly, and -0.04, 0.00 on PET-MAD."}, "top": {"outermost_cations_to_the_electrode's_first_plane_A": 2.98, "that_plane's_buckling_A": 2.48, "outermost_non-metals'_heights_beyond_those_cations_A": {"N": [0.4, 0.51, 0.53, 2.51, 2.97, 2.97]}, "contacts_from_the_film_to_the_electrode": [{"pair": "N–Al", "per_nm2": 50.6, "shortest_and_mean_A": [1.86, 1.92]}, {"pair": "Sc–Al", "per_nm2": 10.9, "shortest_and_mean_A": [2.91, 2.92]}], "Bader_charge_of_the_electrode's_nearer_half_e_per_nm2": 30.78, "outermost_non-metals'_mean_Bader_charges_e": {"N": -2.32}, "search": "PET-MAD relaxed 192 structures, and DFT tried 2. In J/m² over the chosen one they had 0.00, 0.20 in r²SCAN+rVV10, roughly, and 0.00, 0.23 on PET-MAD."}}, "r²SCAN+rVV10_structure": {"formula": "N27Sc8Al36", "cell_A": [[5.636, 0.0, 0.0], [-2.818, 4.905, 0.0], [-0.623, 3.637, 33.65]], "atoms_x_y_z_A": "Al -1.77 3.35 -7.50; Al -0.36 0.88 -7.43; Al 2.54 0.81 -7.40; Al 1.03 3.25 -7.37; Al 2.52 2.47 -5.09; Al 1.10 0.02 -5.08; Al 3.93 0.01 -5.04; Al -0.33 2.48 -4.99; Al 1.13 1.65 -2.75; Al 2.53 4.09 -2.74; Al -0.31 4.13 -2.68; Al 3.96 1.67 -2.67; Al -1.64 3.24 -0.01; Sc 1.15 4.88 -0.01; Al 1.16 1.61 0.02; N -2.44 4.87 0.50; N 2.97 1.76 0.53; N 0.15 3.10 0.53; Al 3.03 1.65 2.43; Al 0.21 3.21 2.44; Sc -2.54 4.88 2.62; N 0.99 4.88 2.87; N 1.26 1.78 3.02; N -1.56 3.08 3.03; Al 1.18 1.67 4.91; Al -1.64 3.19 4.92; Sc 1.08 4.88 5.04; N -2.45 4.88 5.29; N 2.95 1.76 5.52; N 0.13 3.09 5.52; Al 3.03 1.66 7.40; Al 0.21 3.20 7.40; Sc -2.53 4.88 7.49; N 1.02 4.88 7.78; N -1.57 3.10 7.99; N 1.25 1.76 7.99; Al -1.65 3.20 9.87; Al 1.17 1.66 9.87; Sc 1.09 4.88 9.98; N -2.45 4.88 10.26; N 2.95 1.76 10.46; N 0.13 3.10 10.46; Al 3.02 1.66 12.34; Al 0.21 3.20 12.34; Sc -2.53 4.88 12.44; N 1.02 4.88 12.71; N -1.57 3.10 12.93; N 1.25 1.76 12.94; Al -1.65 3.21 14.82; Al 1.17 1.65 14.83; Sc 1.10 4.88 14.89; N -2.47 4.88 15.22; N 2.96 1.75 15.40; N 0.14 3.11 15.40; Al 3.02 1.65 17.27; Al 0.19 3.21 17.27; Sc -2.56 4.88 17.49; N 0.94 4.89 17.75; N 1.25 1.80 17.86; N -1.56 3.06 17.88; Al 1.13 4.90 19.68; Al 1.14 1.62 19.71; Al -1.67 3.25 19.75; N -2.62 4.89 19.86; N 0.21 3.27 20.32; N 3.02 1.61 20.32; Al 2.78 1.75 22.16; Al 0.46 3.12 22.16; Al 0.61 0.72 23.75; Al -1.33 2.87 24.02; Al 3.40 0.09 24.03"}}, "notes_on_the_results": {"doubts": ["With the film polarised upwards, the bottom electrode's plane 1, counted from the film, rearranged, with atoms 0.4 Å (rms) from its crystal's sites.", "With the film polarised upwards, the top electrode's planes 1 and 2, counted from the film, rearranged, with atoms up to 1.6 Å (rms) from its crystal's sites.", "With the film polarised upwards, in r²SCAN+rVV10 a band edge at a face is within 0.3 eV of the Fermi level or past it, so carriers may spill into the film and screen it more than they would with the true gap.", "With the film polarised downwards, the top electrode's planes 1 and 2, counted from the film, rearranged, with atoms up to 1.3 Å (rms) from its crystal's sites.", "In the capacitor that it's compared with, the bottom electrode's plane 1, counted from the film, rearranged, with atoms 0.4 Å (rms) from its crystal's sites."]}, "run_times": ["r²SCAN+rVV10 relaxation of the film's bulk crystal in VASP (12 atoms): 1,844 s on 32 vCPUs (AMD EPYC).", "r²SCAN+rVV10, PBEsol, LDA, RPBE, TASK band edges of the film's bulk crystal in VASP (12 atoms): 82 s on 32 vCPUs (Intel Xeon).", "HSE06 band edges of the film's bulk crystal in VASP (12 atoms): 927 s on 32 vCPUs (AMD EPYC).", "r²SCAN+rVV10 Berry phases and PBEsol optical permittivity of the film's bulk crystal in VASP (12 atoms): 672 s on 32 vCPUs (AMD EPYC).", "r²SCAN+rVV10 relaxation of an electrode's bulk crystal in VASP (4 atoms): 194 s on 16 vCPUs (AMD EPYC).", "r²SCAN+rVV10 relaxation and single points of a molecule in VASP (2 atoms): 178 s on 16 vCPUs (AMD EPYC).", "search for an interface's structure with the learned potential PET-MAD, 4 runs (44 to 47 atoms): 204 to 340 s each on 32 vCPUs (AMD EPYC, Intel Xeon).", "first relaxation of a capacitor with the learned potential PET-MAD, 14 runs (56 to 71 atoms): 14 to 31 s each on 8 vCPUs (AMD EPYC, Intel Xeon).", "r²SCAN+rVV10 relaxation of a capacitor in VASP, with steps from PET-MAD, 14 runs (56 to 71 atoms): 512 to 1,930 s each on 32 vCPUs (AMD EPYC, Intel Xeon).", "r²SCAN+rVV10 single point of a capacitor in VASP, with Bader charges by critic2, 3 runs (68 to 71 atoms): 253 to 379 s each on 32 vCPUs (AMD EPYC, Intel Xeon).", "PBEsol, LDA, RPBE single points of a capacitor in VASP, 3 runs (68 to 71 atoms): 239 to 300 s each on 32 vCPUs (AMD EPYC).", "PBEsol single point of a capacitor in VASP, 3 runs (68 to 71 atoms): 233 to 318 s each on 32 vCPUs (AMD EPYC).", "r²SCAN+rVV10 single point of a capacitor with spin in VASP, 3 runs (68 to 71 atoms): 531 to 842 s each on 32 vCPUs (AMD EPYC, Intel Xeon).", "TASK single point of a capacitor in VASP, 3 runs (68 to 71 atoms): 276 to 430 s each on 32 vCPUs (AMD EPYC).", "r²SCAN+rVV10 band edges and Berry phase of a crystal that repeats the film's middle in VASP, 3 runs (12 atoms): 84 to 111 s each on 32 vCPUs (AMD EPYC)."]}